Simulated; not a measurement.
{"formula": "V17Mn3Si12", "space_group": "Amm2", "property": "magnetic ground state among collinear orders", "method": {"name": "r²SCAN", "program": "dft", "known_error": "On metals of V to Ni other than oxides and halides in our tests, it told rightly whether a magnet has a net moment or is an antiferromagnet in 82 of 96, made strong magnets' net moments 14% too large on average, and gave moments to 13 of 22 that have no magnetic order. Its competing phases and elements may have used any of our builds. Put on one zero, their energies agreed within 0.13 meV per atom in nine of ten, but about one magnetic run in fifty ended in another state."}, "notes": ["The moments are spins alone, and a site's is that within a sphere whose radius is about 0.4 of its atom's shortest bond.", "A label such as V1 counts that element's sites, in the structure's order.", "The polarisation is averaged over about 0.1 eV.", "Moments that are too large can reverse the polarisation's sign, as they do in iron.", "In our tests r²SCAN made most magnetic metals' net moments too large, a few by over half. A weak moment can be several times too large, and even a large one may not be real."], "caution": "Some of these results are doubtful; see the notes after them.", "structure": {"cell": {"a": 13.14, "b": 13.142, "c": 4.702}, "sites": [["V", "2a", 0, 0, 0], ["V", "8f", 0.1001, 0.1758, 0.2484], ["V", "8f", 0.177, 0.0994, 0.7527], ["V", "8f", 0.3237, 0.0999, 0.2511], ["V", "8f", 0.4008, 0.1775, 0.7521], ["Mn", "2a", 0, 0, 0.5002], ["Mn", "2b", 0.5, 0, 0.5017], ["Mn", "2b", 0.5, 0, 1.0019], ["Si", "4c", 0.1648, 0, 0.2538], ["Si", "4c", 0.3389, 0, 0.7523], ["Si", "4d", 0, 0.1648, 0.7456], ["Si", "4e", 0.5, 0.1606, 0.252], ["Si", "8f", 0.2503, 0.2497, 0.5011]], "relaxed_in": "r²SCAN", "starting_structure": "a calculated one from the Materials Project"}, "values": {"magnetic_order": "ferrimagnetic", "kind_of_order_is_decided_in_this_method": true, "net_moment_μB_per_formula_unit": 4.83, "magnetisation_T": 0.14, "site_moments_μB": {"V1": -0.69, "V5": -0.18, "Mn1": 2.03, "Mn2": 2.35, "Mn3": 2.32}, "spin_polarisation_at_fermi_level_percent": 11, "list_of_orders": [{"order": "parallel spins on Mn1, Mn2 and Mn3 with V1 opposed", "energy_meV_per_magnetic_atom": 0}, {"order": "spins opposed in none of the Mn2–Mn3 pairs at 2.35 Å, all of the Mn1–Mn2 pairs at 6.57 Å and none of the Mn2–Mn3 pairs at 6.57 Å", "energy_meV_per_magnetic_atom": 7.0}, {"order": "spins opposed in none of the Mn2–Mn3 pairs at 2.35 Å, all of the Mn1–Mn2 pairs at 6.57 Å and all of the Mn2–Mn3 pairs at 6.57 Å", "energy_meV_per_magnetic_atom": 8.3}, {"order": "spins opposed in all of the Mn2–Mn3 pairs at 2.35 Å, none of the Mn1–Mn2 pairs at 6.57 Å and none of the Mn2–Mn3 pairs at 6.57 Å", "energy_meV_per_magnetic_atom": 49}]}, "ground_state": {"method": "r²SCAN", "program": "dft", "energy_above_hull_meV_per_atom": 6}, "notes_on_the_results": {"notes": ["By their coarse meshes of k-points, the list's energies can be several meV off.", "Spins are opposed in all of the Mn1–V1 pairs at 2.35 Å and in none of the Mn2–Mn3 pairs at 2.35 Å.", "This is the lowest state found from 27 collinear starts. The list's distances and energies, per magnetic atom, are from rougher runs with fewer k-points, on the structure relaxed from parallel spins. The list leaves out further states, from +22 up. The atoms that count as magnetic here are 6% of the V and all of the Mn."]}}